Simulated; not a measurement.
{"material": "MoSTe on WSi₂N₄", "family": "stacked monolayers of unlike semiconductors", "design": {"first": "WSi2N4", "second": "MoSTe"}, "what": "The band offsets of one monolayer on another. The barrier for an electron is the second sheet's conduction edge less the first's, and for a hole the first's valence edge less the second's. Where a sheet's two faces are of different elements, the one named last faces the other sheet. A polar sheet's free structure may be given either way up. No sheet's stability was tested. Structures are Cartesian, in Å.", "method": "Each free sheet is relaxed in r²SCAN+rVV10 within its structure type, after a rough relaxation in PBEsol. Its band edges against the vacuum are HSE06's, with r²SCAN's shift by spin–orbit coupling. A slightly strained common cell, relaxed in r²SCAN+rVV10, adds the dipole that joining makes. It stands for a twisted or incommensurate stack, on which the spacing and binding depend. The sheets' mixing of states and screening of each other are left out, as are excitons, and an alloy is one ordered cell. All is in VASP, without spin polarisation.", "check_against_measurements": {"summary": "No barrier for electrons was scored against a measurement in this family. Five between dichalcogenides of Mo, W or Pt were missed by 0.07 eV on average (Baranowski 2017, Li 2021, Catanzaro 2023, Zhao 2024, Zhang 2025). The one that was found for another sheet, from MoS₂ into BN, is converted from two measurements for holes that disagree (Xing 2020, Huberich 2026), and the calculation is 1.3 eV under their mean. The barrier for holes failed its check, mostly through doubtful measurements that it missed by up to 2.8 eV, as from WSe₂ into SnS₂ (Zribi 2019). It was 0.4 to 0.5 eV too small into BN from three dichalcogenides (Ulstrup 2019, Sushko 2020, Magorrian 2022), and 0.4 too large from MoSe₂ into PbI₂ (Xiao 2020). From WS₂ into GaS it is 0.97 eV, against 0.58 for stoichiometric GaS and 0.92 for a sulphur-poor film (Lu 2021). The least change below is a guess from those misses. No binding energy was checked.", "properties": {"barrier for electrons": {"bar": "unchecked", "least_change_taken_as_resolved": "0.6 eV"}}, "failed": {"barrier for holes": "an error in a change of 1.12 eV, against a bar of 0.35 and 1.07 for predicting no change, mostly through three doubtful measurements among nine"}}, "caution": "Some of these results are doubtful; see the notes after them.", "first": {"name": "WSi2N4", "formula": "WSi2N4", "structure_type": "seven planes, like MoSi₂N₄", "edges_against_the_facing_vacuum_eV": {"r2SCAN": {"valence": -5.199, "conduction": -2.913}, "HSE06": {"valence": -5.583, "conduction": -2.824}, "HSE06_with_spin_orbit_shift": {"valence": -5.598, "conduction": -2.868}}, "edges_in_this_cell's_zone": ["Γ", "K"], "gap_eV": 2.73, "least_direct_gap_eV": 2.76, "vacuum_rise_from_far_to_facing_side_eV": 0.0, "before_relaxing": {"symbols": ["N", "Si", "N", "W", "N", "Si", "N"], "cell": [[2.9484, 0.0, 0.0], [-1.4742, 2.553389, 0.0], [0.0, 0.0, 21.318539]], "positions": [[1.4742, 0.85113, 7.0], [0.0, 1.70226, 7.643982], [0.0, 1.70226, 9.463982], [0.0, 0.0, 10.659269], [0.0, 1.70226, 11.854557], [0.0, 1.70226, 13.674557], [1.4742, 0.85113, 14.318539]]}, "relaxed": {"symbols": ["N", "Si", "N", "W", "N", "Si", "N"], "cell": [[2.895136, 0.0, 0.0], [-1.447568, 2.507261, 0.0], [0.0, 0.0, 20.969224]], "positions": [[1.447568, 0.835754, 7.0], [0.0, 1.671507, 7.492922], [0.0, 1.671507, 9.227917], [0.0, -0.0, 10.484612], [0.0, 1.671507, 11.741307], [0.0, 1.671507, 13.476302], [1.447568, 0.835754, 13.969224]]}}, "second": {"name": "MoSTe", "formula": "MoTeS", "structure_type": "trigonal prisms, like MoS₂", "edges_against_the_facing_vacuum_eV": {"r2SCAN": {"valence": -4.525, "conduction": -3.407}, "HSE06": {"valence": -4.752, "conduction": -3.243}, "HSE06_with_spin_orbit_shift": {"valence": -4.738, "conduction": -3.248}}, "edges_in_this_cell's_zone": ["0.06 Å⁻¹ from Γ", "K"], "gap_eV": 1.49, "least_direct_gap_eV": 1.747, "vacuum_rise_from_far_to_facing_side_eV": -1.564, "before_relaxing": {"symbols": ["S", "Mo", "Te"], "cell": [[3.1571, 0.0, 0.0], [-1.57855, 2.734129, 0.0], [0.0, 0.0, 17.622371]], "positions": [[-0.0, 1.822753, 7.0], [0.0, 0.0, 8.576602], [-0.0, 1.822753, 10.622371]]}, "relaxed": {"symbols": ["S", "Mo", "Te"], "cell": [[3.353592, 0.0, 0.0], [-1.676796, 2.904296, 0.0], [0.0, 0.0, 17.358721]], "positions": [[-0.0, 1.936197, 7.0], [-0.0, 0.0, 8.468787], [-0.0, 1.936197, 10.358721]]}}, "alignment": "type I, with both carriers lowest in MoSTe", "barriers_from_first_into_second_eV": {"electron": -0.249, "hole": -0.992}, "stack": {"principal_strains": [[0.0016, 0.0016], [-0.0016, -0.0016]], "spacing_A": 3.646, "rigid_binding_meV_per_A2": 19.31, "rise_of_second_sheet_by_the_dipole_eV": 0.131, "before_relaxing": {"symbols": ["N", "Si", "N", "W", "N", "Si", "N", "N", "Si", "N", "W", "N", "Si", "N", "N", "Si", "N", "W", "N", "Si", "N", "N", "Si", "N", "W", "N", "Si", "N", "S", "Mo", "Te", "S", "Mo", "Te", "S", "Mo", "Te"], "cell": [[5.799439, 0.0, 0.0], [-2.899719, 5.022461, 0.0], [0.0, 0.0, 27.612945]], "positions": [[1.44986, 0.837077, 7.0], [0.0, 1.674153, 7.492922], [0.0, 1.674153, 9.227917], [0.0, 0.0, 10.484612], [0.0, 1.674153, 11.741307], [0.0, 1.674153, 13.476302], [1.44986, 0.837077, 13.969224], [0.0, 3.348308, 7.0], [-1.44986, 4.185384, 7.492922], [-1.44986, 4.185384, 9.227917], [-1.44986, 2.511231, 10.484612], [-1.44986, 4.185384, 11.741307], [-1.44986, 4.185384, 13.476302], [0.0, 3.348308, 13.969224], [4.349579, 0.837077, 7.0], [2.89972, 1.674153, 7.492922], [2.89972, 1.674153, 9.227917], [2.89972, 0.0, 10.484612], [2.89972, 1.674153, 11.741307], [2.89972, 1.674153, 13.476302], [4.349579, 0.837077, 13.969224], [2.89972, 3.348308, 7.0], [1.44986, 4.185384, 7.492922], [1.44986, 4.185384, 9.227917], [1.44986, 2.511231, 10.484612], [1.44986, 4.185384, 11.741307], [1.44986, 4.185384, 13.476302], [2.89972, 3.348308, 13.969224], [2.243147, 0.17, 20.612945], [3.20972, 1.844154, 19.144158], [2.243147, 0.17, 17.254224], [-0.656573, 1.844154, 20.612945], [0.31, 3.518308, 19.144158], [-0.656573, 1.844154, 17.254224], [2.243147, 3.518308, 20.612945], [0.31, 0.17, 19.144158], [2.243147, 3.518308, 17.254224]]}, "relaxed": {"symbols": ["N", "Si", "N", "W", "N", "Si", "N", "N", "Si", "N", "W", "N", "Si", "N", "N", "Si", "N", "W", "N", "Si", "N", "N", "Si", "N", "W", "N", "Si", "N", "S", "Mo", "Te", "S", "Mo", "Te", "S", "Mo", "Te"], "cell": [[5.799439, 0.0, 0.0], [-2.899719, 5.022461, 0.0], [0.0, 0.0, 27.973631]], "positions": [[1.44981, 0.83704, 7.000163], [-5.9e-05, 1.674128, 7.489457], [-6.4e-05, 1.674119, 9.226515], [-5.8e-05, -2.9e-05, 10.483535], [-0.000245, 1.674232, 11.7395], [-0.000214, 1.674162, 13.474055], [1.448916, 0.83773, 13.965155], [-5.4e-05, 3.348271, 7.0], [-1.449911, 4.185348, 7.489463], [-1.449924, 4.185357, 9.226529], [4.349498, 2.511207, 10.483495], [-1.449733, 4.185433, 11.739317], [-1.449824, 4.185428, 13.473482], [0.000295, 3.348678, 13.966947], [4.349528, 0.837042, 7.000129], [2.899663, 1.674122, 7.489464], [2.899657, 1.674125, 9.22651], [2.89967, -2.4e-05, 10.483463], [2.89963, 1.674009, 11.739222], [2.899643, 1.674049, 13.473122], [4.34885, 0.836351, 13.965789], [2.899668, 3.348271, 7.000152], [1.4498, 4.185346, 7.489458], [1.449818, 4.185344, 9.226523], [1.449802, 2.511188, 10.483516], [1.449821, 4.185273, 11.739388], [1.449886, 4.185303, 13.473685], [2.900908, 3.347849, 13.963886], [2.243575, 0.170423, 20.973631], [3.20986, 1.844068, 19.503571], [2.243978, 0.168783, 17.611322], [-0.656194, 1.844404, 20.973618], [0.310041, 3.518319, 19.504343], [-0.655743, 1.844891, 17.611159], [2.243668, 3.518628, 20.973622], [0.310068, 0.17014, 19.503644], [2.241488, 3.518678, 17.611968]]}}, "notes_on_the_results": {"warnings": ["One barrier is too near zero for this method to settle the type of alignment."]}, "run_times": ["r²SCAN+rVV10 relaxation of a free sheet in VASP, on 11×11 k-points (7 atoms): 219 s on 16 vCPUs (AMD EPYC).", "r²SCAN and HSE06 bands of a free sheet in VASP, on 18×18 k-points, 2 runs (3 to 7 atoms): 262 to 476 s each on 16 vCPUs (Intel Xeon).", "r²SCAN bands of a free sheet with spin–orbit coupling in VASP, on 36×36 k-points, 2 runs (3 to 7 atoms): 470 to 925 s each on 16 vCPUs (AMD EPYC, Intel Xeon).", "r²SCAN+rVV10 relaxation of a free sheet in VASP, on 10×10 k-points (3 atoms): 472 s on 16 vCPUs (Intel Xeon).", "r²SCAN+rVV10 search for the stack's spacing in VASP, on 4×4 k-points (37 atoms): 565 s on 16 vCPUs (AMD EPYC).", "r²SCAN+rVV10 relaxation of the stack in VASP, on 4×4 k-points (37 atoms): 509 s on 16 vCPUs (AMD EPYC).", "r²SCAN+rVV10 energy and dipole of the stack in VASP, on 4×4 k-points (37 atoms): 275 s on 16 vCPUs (AMD EPYC).", "r²SCAN+rVV10 energy and dipole of the stack's lower sheet in VASP, on 4×4 k-points (28 atoms): 193 s on 16 vCPUs (AMD EPYC).", "r²SCAN+rVV10 energy and dipole of the stack's upper sheet in VASP, on 4×4 k-points (9 atoms): 106 s on 16 vCPUs (AMD EPYC)."]}